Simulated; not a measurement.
{"formula": "Li2YPuS4", "space_group": "P2/m", "property": "magnetic ground state among collinear orders", "method": {"name": "r²SCAN", "program": "dft", "known_error": "On compounds of Ce, Yb and the actinides in our tests, it told rightly whether a magnet has a net moment or is an antiferromagnet in 29 of 41, and gave moments to 30 of 43 that have no magnetic order."}, "notes": ["The moments are spins alone, and a site's is that within a sphere whose radius is about 0.4 of its atom's shortest bond.", "A label such as S2 counts that element's sites, in the structure's order.", "The values with spin–orbit coupling rest on a further run, with no atom moved and the spins started along c. All the others leave it out. A small change in an actinide's spin doesn't show that the coupling matters little.", "A partly filled 5f shell has several states in r²SCAN, and a calculation can end in one that is up to 0.1 eV per atom above the lowest, with another gap and another ranking of the magnetic orders.", "The moments on plutonium are the spins alone, without the orbital moment, which opposes the spin and is usually as large or larger. The real moments on plutonium, and their order, may be quite different, or they may vanish. With five 5f electrons plutonium's real moment is about 1 μB at most, and with six it is zero, so a larger spin here doesn't mean a larger real moment.", "r²SCAN puts the filled 5f levels of plutonium too high and the empty ones too low, so the real gap may be much wider than r²SCAN's."], "caution": "Some of these results are doubtful; see the notes after them.", "values": {"magnetic_order": "ferromagnetic", "kind_of_order_is_decided_in_this_method": false, "net_moment_μB_per_formula_unit": 5.0, "magnetisation_T": 0.35, "site_moments_μB": {"Pu": 4.69, "S2": -0.04}, "with_spin_orbit": {"sizes_of_spin_moments_μB": {"Pu": 4.51}, "net_spin_moment_μB_per_formula_unit": 4.84}, "without_it_on_the_same_k_points": {"sizes_of_spin_moments_μB": {"Pu": 4.69}, "net_spin_moment_μB_per_formula_unit": 5.0}, "list_of_orders": [{"order": "spins opposed in all of the Pu–Pu pairs at 3.97 Å, none at 6.58 Å and all at 6.85 Å", "energy_meV_per_magnetic_atom": -0.3}, {"order": "spins opposed in none of the Pu–Pu pairs at 3.97 Å, all at 6.58 Å and none at 6.85 Å", "energy_meV_per_magnetic_atom": -0.1}, {"order": "parallel spins", "energy_meV_per_magnetic_atom": 0}, {"order": "spins opposed in none of the Pu–Pu pairs at 3.97 Å, none at 6.58 Å and all at 6.85 Å", "energy_meV_per_magnetic_atom": 0.1}]}, "structure": {"cell": {"a": 6.578, "b": 3.973, "c": 6.855, "beta": 110.44}, "sites": [["Li", "1a", 0, 0, 0], ["Li", "1f", 0, 0.5, 0.5], ["Y", "1e", 0.5, 0.5, 0], ["Pu", "1g", 0.5, 0, 0.5], ["S", "2m", 0.2497, 0, 0.7541], ["S", "2n", 0.2479, 0.5, 0.2443]], "relaxed_in": "r²SCAN", "starting_structure": "a calculated one from the Alexandria database"}, "ground_state": {"method": "r²SCAN", "program": "dft", "energy_above_hull_meV_per_atom": 10}, "notes_on_the_results": {"notes": ["By their coarse meshes of k-points, the list's energies can be several meV off.", "The lowest orders that were compared lie within 1 meV per magnetic atom of each other, so in this method the crystal would order only below about 10 K, if at all, unless other pairs of spins couple more strongly.", "The magnetic order is undecided, since the lowest states are too close to rank with confidence. One of them has opposed spins and no net moment, and the values are for another.", "This is the lowest state found from eight collinear starts. The list's distances and energies, per Pu, are from rougher runs with fewer k-points, on the structure relaxed from parallel spins. With the full k-points, and relaxed only where that promised a gain, the best other state lies within 0.1 meV per Pu of it. The gap depends on the order: in r²SCAN and on the same k-points, another state, with opposed spins and no net moment, has a gap that is 0.32 eV wider. The list leaves out further states, from +0.1 up."]}}